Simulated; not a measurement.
{"formula": "Ba2PuTaO6", "space_group": "Fm-3m", "property": "magnetic ground state among collinear orders", "method": {"name": "r²SCAN", "program": "dft", "known_error": "On compounds of Ce, Yb and the actinides in our tests, it told rightly whether a magnet has a net moment or is an antiferromagnet in 29 of 41, and gave moments to 30 of 43 that have no magnetic order."}, "notes": ["The moments are spins alone, and a site's is that within a sphere whose radius is about 0.4 of its atom's shortest bond.", "The values with spin–orbit coupling rest on a further run, with no atom moved and the spins started along c. All the others leave it out. A small change in an actinide's spin doesn't show that the coupling matters little.", "A partly filled 5f shell has several states in r²SCAN, and a calculation can end in one that is up to 0.1 eV per atom above the lowest, with another gap and another ranking of the magnetic orders.", "The moments on plutonium are the spins alone, without the orbital moment, which opposes the spin and is usually as large or larger. The real moments on plutonium, and their order, may be quite different, or they may vanish. With five 5f electrons plutonium's real moment is about 1 μB at most, and with six it is zero, so a larger spin here doesn't mean a larger real moment.", "r²SCAN puts the filled 5f levels of plutonium too high and the empty ones too low, so the real gap may be much wider than r²SCAN's, as it was by 1.5 to 2 eV in our tests of three dioxides.", "The ground state's two gaps alone don't show whether spin–orbit coupling has inverted the bands.", "With spin–orbit coupling a gap in r²SCAN is usually too narrow, unless the bands are inverted, so it needn't be nearer the real one than the gap without."], "caution": "Some of these results are doubtful; see the notes after them.", "values": {"magnetic_order": "ferromagnetic", "kind_of_order_is_decided_in_this_method": false, "net_moment_μB_per_formula_unit": 5.0, "magnetisation_T": 0.37, "site_moments_μB": {"Pu": 4.26, "Ta": 0.03}, "with_spin_orbit": {"sizes_of_spin_moments_μB": {"Pu": 4.08}, "net_spin_moment_μB_per_formula_unit": 4.84}, "without_it_on_the_same_k_points": {"sizes_of_spin_moments_μB": {"Pu": 4.26}, "net_spin_moment_μB_per_formula_unit": 5.0}, "list_of_orders_from_another_structure_or_filling": [{"order": "spins opposed in half of the Pu–Pu pairs at 6.06 Å and half at 6.09 Å", "energy_meV_per_magnetic_atom": -0.1}, {"order": "parallel spins", "energy_meV_per_magnetic_atom": 0}, {"order": "spins opposed in all of the Pu–Pu pairs at 6.06 Å and half at 6.09 Å", "energy_meV_per_magnetic_atom": 0.0}, {"order": "spins opposed in none of the Pu–Pu pairs at 6.06 Å and all at 6.09 Å", "energy_meV_per_magnetic_atom": 1.0}]}, "structure": {"cell": {"a": 8.592}, "sites": [["Ba", "8c", 0.25, 0.25, 0.25], ["Pu", "4a", 0, 0, 0], ["Ta", "4b", 0.5, 0.5, 0.5], ["O", "24e", 0.268, 0, 0]], "relaxed_in": "r²SCAN", "starting_structure": "a calculated one from the Materials Project"}, "ground_state": {"method": "r²SCAN", "program": "dft", "energy_above_hull_meV_per_atom": 9}, "notes_on_the_results": {"notes": ["By their coarse meshes of k-points, the list's energies can be several meV off.", "The runs in the list of orders had another structure, spin state or filling of the orbitals than the ground state, so their energies don't measure the coupling of its spins.", "The crystal lies 9 meV per atom above another structure of this formula, one built by analogy with a form of Ba₂CeTaO₆, in space group C2/m.", "The magnetic order is undecided, since the lowest states are too close to rank with confidence. One of them has opposed spins and no net moment, and the values are for another.", "This is the lowest state found from 11 collinear starts. The list's distances and energies, per Pu, are from rougher runs with fewer k-points, on one structure close to the final one. With the two compared states relaxed and with the full k-points, the best other state lies 0.2 meV per Pu higher. The gap depends on the order: in r²SCAN and on the same k-points, another state, with opposed spins and no net moment, has a gap that is 0.16 eV wider.", "Parallel spins gain 470 meV per Pu on leaving the crystal's symmetry, under which the electrons share a degenerate level's orbitals equally. That comes from filling some of those orbitals rather than others, together with the distortion, and mostly from the filling if the atoms hardly move.", "Spin–orbit coupling, which the search of orders leaves out, splits an f shell's levels by itself, so the real crystal may gain nothing by distorting.", "A distortion to a lower symmetry strains the crystal by up to 0.6%, which is averaged out in the structure that is given. Before that averaging, Pu has 6 O (4 at 2.29 and 2 at 2.33 Å)."]}}